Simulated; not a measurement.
{"formula": "Ag2BeSiTe4", "space_group": "I-4", "property": "shifts of the vibrations at Γ with pressure", "method": {"name": "harmonic modes at Γ, from force constants by displacements in r²SCAN+rVV10, in cells with 2% less and more volume, with the shape and atoms relaxed", "program": "The DFT code, with our own scripts for the modes and their slopes", "known_error": "In our tests on 14 insulators without moments, half of 62 measured slopes, all under 10 cm⁻¹ per GPa, were met within 0.4, and nine in ten within 1.1."}, "notes": ["A Grüneisen parameter is −d ln ν/d ln V, and a slope is that times the frequency over the bulk modulus, both at zero pressure and 0 K.", "Under 50 cm⁻¹ neither a Grüneisen parameter nor a slope counts as a value, since a small error in the forces can change them much.", "In our tests, two codes' Grüneisen parameters differed by up to 0.15 for lines above 170 cm⁻¹, and mostly by up to 0.4 for those from 90 to 150, and none under 90 was compared. For a line near 90 cm⁻¹ that pressure softens fast, they were −5.9 and −4.4.", "Polar modes are taken at their transverse frequencies.", "The values leave out spin–orbit coupling.", "The remaining notes are on the crystal's structure and ground state.", "r²SCAN+rVV10 puts Cu's and Ag's filled d levels too high, so such a compound's gap is typically 0.6 to 1.1 eV too narrow, and can close.", "With spin–orbit coupling a gap in r²SCAN+rVV10 is usually too narrow, so it needn't be nearer the real one than the gap without."], "values": {"highest_mode_slope_cm-1_per_GPa": 14.7, "highest_mode_gruneisen_parameter": 1.76, "least_gruneisen_parameter_of_modes_from_50_cm-1": 0.5, "modes": [{"frequency_cm-1": 30, "symmetry": "E", "allowed_in": "Raman and infrared", "gruneisen_parameter": null, "slope_cm-1_per_GPa": null, "kinetic_energy_and_motion": "Ag 54%, Te 45%"}, {"frequency_cm-1": 59, "symmetry": "B", "allowed_in": "Raman and infrared", "gruneisen_parameter": 0.5, "slope_cm-1_per_GPa": 0.6, "kinetic_energy_and_motion": "Ag 75%, Te 24%"}, {"frequency_cm-1": 66, "symmetry": "B", "allowed_in": "Raman and infrared", "gruneisen_parameter": 0.5, "slope_cm-1_per_GPa": 0.7, "kinetic_energy_and_motion": "Ag 51%, Te 41%"}, {"frequency_cm-1": 85, "symmetry": "E", "allowed_in": "Raman and infrared", "gruneisen_parameter": 0.5, "slope_cm-1_per_GPa": 0.8, "kinetic_energy_and_motion": "Te 62%, Ag 31%"}, {"frequency_cm-1": 127, "symmetry": "E", "allowed_in": "Raman and infrared", "gruneisen_parameter": 2.0, "slope_cm-1_per_GPa": 4.7, "kinetic_energy_and_motion": "Te 55%, Ag 42%"}, {"frequency_cm-1": 127, "symmetry": "A", "allowed_in": "Raman", "gruneisen_parameter": 1.4, "slope_cm-1_per_GPa": 3.4, "kinetic_energy_and_motion": "Te 100%"}, {"frequency_cm-1": 132, "symmetry": "A", "allowed_in": "Raman", "gruneisen_parameter": 1.5, "slope_cm-1_per_GPa": 3.8, "kinetic_energy_and_motion": "Te 100%"}, {"frequency_cm-1": 136, "symmetry": "B", "allowed_in": "Raman and infrared", "gruneisen_parameter": 1.6, "slope_cm-1_per_GPa": 4.2, "kinetic_energy_and_motion": "Te 73%, Ag 25%"}, {"frequency_cm-1": 141, "symmetry": "E", "allowed_in": "Raman and infrared", "gruneisen_parameter": 2.1, "slope_cm-1_per_GPa": 5.8, "kinetic_energy_and_motion": "Te 56%, Ag 44%"}, {"frequency_cm-1": 143, "symmetry": "B", "allowed_in": "Raman and infrared", "gruneisen_parameter": 1.4, "slope_cm-1_per_GPa": 3.8, "kinetic_energy_and_motion": "Te 78%, Ag 20%"}, {"frequency_cm-1": 152, "symmetry": "A", "allowed_in": "Raman", "gruneisen_parameter": 1.3, "slope_cm-1_per_GPa": 3.7, "kinetic_energy_and_motion": "Te 100%"}, {"frequency_cm-1": 334, "symmetry": "B", "allowed_in": "Raman and infrared", "gruneisen_parameter": 1.3, "slope_cm-1_per_GPa": 8.2, "kinetic_energy_and_motion": "Si 79%; stretches Si–Te"}, {"frequency_cm-1": 335, "symmetry": "E", "allowed_in": "Raman and infrared", "gruneisen_parameter": 1.22, "slope_cm-1_per_GPa": 7.8, "kinetic_energy_and_motion": "Si 86%; stretches Si–Te"}, {"frequency_cm-1": 417, "symmetry": "B", "allowed_in": "Raman and infrared", "gruneisen_parameter": 1.67, "slope_cm-1_per_GPa": 13.2, "kinetic_energy_and_motion": "Be 88%; stretches Be–Te"}, {"frequency_cm-1": 438, "symmetry": "E", "allowed_in": "Raman and infrared", "gruneisen_parameter": 1.76, "slope_cm-1_per_GPa": 14.7, "kinetic_energy_and_motion": "Be 94%; stretches Be–Te"}], "bulk_modulus_GPa": 53, "percent_change_of_axes_for_1_percent_of_volume": {"a": 0.29, "c": 0.42}}, "structure": {"cell": {"a": 6.231, "c": 11.378}, "sites": [["Ag", "2a", 0, 0, 0], ["Ag", "2c", 0, 0.5, 0.25], ["Be", "2b", 0, 0, 0.5], ["Si", "2d", 0, 0.5, 0.75], ["Te", "8g", 0.2119, 0.2455, 0.6205]], "relaxed_in": "r²SCAN+rVV10", "starting_structure": "a calculated one from the Alexandria database"}, "ground_state": {"method": "r²SCAN+rVV10", "program": "dft", "energy_above_hull_meV_per_atom": 4, "magnetic_order": "none"}, "notes_on_the_results": {"notes": ["A separate calculation of its harmonic spectrum, by frozen waves, found no imaginary mode at its own wavevectors."]}, "run_times": {"this_property": ["r²SCAN+rVV10 relaxation in a fixed cell, 7 runs (8 atoms, 200 k-points): from 6 s (1 step) to 16 s (3 steps) on 16 vCPUs (AMD EPYC), summing to 81 s.", "r²SCAN+rVV10 finite-difference Γ-point phonons with their ground state, 4 runs (8 atoms): from 61 s (5×5×5 k-mesh) to 4.2 min (432 k-points) on 16 vCPUs (AMD EPYC), summing to 13 min.", "Together these used 3.7 vCPU-hours."]}}